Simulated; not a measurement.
{"material": "P4/nmm LaOF(101) on I4/mmm WSi₂(110)", "what": "A dielectric film's permittivity, and the inverse capacitance of its ideal interface, calculated in r²SCAN+rVV10", "check_against_measurements": "The interface capacitance from this method failed its check against measurements, so it is only an ideal, abrupt interface's and shouldn't be taken for a real device's. On six measured capacitors it did worse than guessing, being about 60 m²/F too low for two of amorphous Al₂O₃, for which sapphire stood in, and from 7 too low to 9 too high for the others. The permittivities were far better than guessing, but also missed the bars that were set beforehand: the static one through a few crystals with soft modes, and the electronic one narrowly.", "cell": {"method": "Both lattices are from r²SCAN+rVV10 in VASP, and the electrode is strained to fit the film. This is the pair's smallest fit, whose faces needn't be those that would grow. The learned potential PET-MAD, with D3's dispersion, relaxed 32 placings and chose the endings and how the two lie. r²SCAN+rVV10 in our DFT code then relaxed the stack to 0.01 eV/Å, within any symmetry that it nearly had, and with the electrode's last 3 Å held where that potential left it. The DFT runs have no spin. It wasn't searched for unstable modes, and nothing tests whether the two would react.", "film": {"bulk_lattice_lengths_A": [4.059, 4.059, 5.797], "atoms": 84, "thickness_between_outer_atoms_A": 21.7, "plane_at_the_interface_before_relaxing": "2 O and 2 F"}, "electrode": {"bulk_lattice_lengths_A": [3.204, 3.204, 7.795], "atoms": 45, "thickness_between_outer_atoms_A": 9.0, "plane_at_the_interface_before_relaxing": "3 W and 6 Si", "strain_in_the_plane": "+4.1% and +4.1%"}, "shortest_distance_across": "1.91 Å, from the electrode's W to the film's O"}, "definitions": "The permittivity is along the film's normal. For a film of thickness t, 1/C per area is t/(ε ε₀) plus this one interface's inverse capacitance, and a capacitor's other interface adds its own. t counts from where the film would begin if all its atoms had the density of its middle, and each Å by which that plane is moved into the film adds 11.29/ε m²/F. A negative value only means that the film acts thinner than t. The added oxide thickness is the same quantity in Å of SiO₂. The electrode's imperfect screening is included. A small part of that, the Fermi level's rise within its bands, was worked out from its levels outside the program. Here t counts from 1.17 Å above the electrode's highest atom. Our DFT code's own output counts t from the input's dielectric_boundary, midway between the two sides, and lacks that small part, so it prints another value.", "with_relaxed_ions": {"method": "r²SCAN+rVV10, on 4×4 k-points with 0.15 eV of Gaussian smearing. A charged sheet over the film draws in 3×10¹² electrons per cm², and the values come from a straight line through the potential's change in the film. The ions relax in its field, at 0 K, with the film free along its normal and in shear but clamped in its plane. Constant forces cancel those that the first relaxation left.", "program": "Our DFT code (PAW, 500 eV)", "known_error": "The permittivity was a median of 4% from measurements at room temperature, on 39 crystals, but four of the five measured above 30 came out 18 to 110% too high. The inverse capacitance failed its check, and in trials on about 40 stacks a thicker film, a tighter relaxation or an electrode's finer k-mesh moved it by up to 0.8 m²/F, but for one that then fell into another structure.", "warnings": ["Some of these results are doubtful; see the notes after them."], "errors_from_the_lines_bend_and_any_leak_alone": {"permittivity": 0.3, "inverse_capacitance_m2_per_F": 0.2}, "static_permittivity": 13.6, "inverse_interface_capacitance_m2_per_F": -0.1, "added_oxide_thickness_A": 0.0, "notes_on_the_results": {"warnings": ["The gate stack's results may be inaccurate because the permittivity varies by 2.4% near the middle of the film. Use a thicker film of one material."]}}, "with_frozen_ions": {"method": "r²SCAN+rVV10, on 4×4 k-points with 0.15 eV of Gaussian smearing. A charged sheet over the film draws in 3×10¹² electrons per cm², and the values come from a straight line through the potential's change in the film. The ions are frozen.", "program": "Our DFT code (PAW, 500 eV)", "known_error": "The permittivity was 5% too high on average, against 36 measured crystals. This inverse capacitance wasn't compared with measurements. A k-mesh twice as fine moved it by up to 0.3 m²/F on ten electrodes. VASP repeated it within 0.5 on five of the six stacks that had a value in both codes.", "errors_from_the_lines_bend_and_any_leak_alone": {"permittivity": 0.01, "inverse_capacitance_m2_per_F": 0.1}, "electronic_permittivity": 3.41, "inverse_interface_capacitance_m2_per_F": -1.5, "added_oxide_thickness_A": -0.5}, "bulk_crystal": {"method": "The dielectric response of the film's bulk crystal in r²SCAN+rVV10, along the film's normal, at 0 K and in a fixed cell", "program": "our DFT code", "known_error": "Against measurements, the electronic value was 5% too high on average (41 crystals). The static one was a median of 5% off (43), but up to 60% too high where a mode is soft, and over three times too high in rutile.", "pressure_at_this_lattice_GPa": 0.3, "static_permittivity": 13.5, "electronic_permittivity": 3.42}, "structure": {"about": "As relaxed above. The first 84 atoms are the film's.", "cell_in_the_plane_A": [[-8.117, 0.0], [-4.059, -7.077]], "symbols": "O F La La O F O F La La O F O F La La O F O F La La O F O F La La O F O F La La O F O F La La O F O F La La O F O F La La O F O F La La O F O F La La O F O F La La O F O F La La O F O F La La O F W Si Si W Si Si W Si Si W Si Si W Si Si W Si Si W Si Si W Si Si W Si Si W Si Si W Si Si W Si Si W Si Si W Si Si W Si Si", "positions_A": "-6.09 -1.01 38.60; -8.12 -4.47 38.60; -8.12 -1.97 37.93; -6.09 -5.87 37.73; -8.12 -6.89 36.99; -6.09 -3.35 36.96; -6.09 -5.73 35.36; -8.12 -2.18 35.39; -8.12 -6.75 34.63; -6.09 -3.53 34.42; -8.12 -4.56 33.69; -6.09 -1.03 33.69; -6.09 -3.40 32.02; -8.12 -6.93 32.02; -8.12 -4.42 31.30; -6.09 -1.21 31.08; -8.12 -2.23 30.36; -6.09 -5.77 30.35; -6.09 -1.07 28.69; -8.12 -4.61 28.69; -8.12 -2.10 27.97; -6.09 -5.96 27.75; -8.12 -6.99 27.04; -6.08 -3.45 27.02; -6.09 -5.82 25.36; -8.12 -2.29 25.36; -8.12 -6.85 24.65; -6.07 -3.63 24.41; -8.12 -4.65 23.70; -6.11 -1.13 23.69; -6.05 -3.49 22.03; -8.12 -7.09 22.14; -8.12 -4.55 21.36; -6.09 -1.29 21.09; -8.12 -2.34 20.42; -6.30 -5.96 20.45; -6.19 -1.10 18.55; -8.12 -4.86 18.64; -8.12 -2.39 18.17; -6.06 -5.97 17.87; -8.12 -7.04 16.97; -5.85 -3.75 18.81; -2.03 -1.01 38.60; -4.06 -4.47 38.60; -4.06 -1.97 37.93; -10.15 -5.87 37.73; -4.06 -6.89 36.99; -2.03 -3.35 36.96; -10.15 -5.73 35.36; -4.06 -2.18 35.39; -4.06 -6.75 34.63; -2.03 -3.53 34.42; -4.06 -4.56 33.69; -2.03 -1.03 33.69; -2.03 -3.40 32.02; -4.06 -6.93 32.02; -4.06 -4.42 31.30; -2.03 -1.21 31.08; -4.06 -2.23 30.36; -10.15 -5.77 30.35; -2.03 -1.07 28.69; -4.06 -4.61 28.70; -4.06 -2.10 27.98; -10.15 -5.96 27.75; -4.06 -6.98 27.03; -2.04 -3.45 27.02; -10.15 -5.82 25.36; -4.06 -2.28 25.35; -4.06 -6.86 24.63; -10.16 -3.63 24.41; -4.06 -4.67 23.66; -2.01 -1.13 23.69; -2.07 -3.49 22.03; -4.06 -7.02 22.04; -4.06 -4.52 21.26; -2.03 -1.29 21.09; -4.06 -2.21 20.35; -9.93 -5.96 20.45; -1.93 -1.10 18.55; -4.06 -6.14 19.23; -4.06 -2.25 18.01; -10.18 -5.97 17.87; -4.06 -4.74 16.94; -2.27 -3.75 18.81; -8.12 -7.07 6.13; -10.86 -7.07 6.00; -5.38 -7.07 6.00; -4.06 -7.07 8.28; -6.79 -7.07 8.22; -9.45 -7.07 8.22; -8.12 -7.07 10.49; -10.84 -7.06 10.49; -5.40 -7.06 10.49; -4.06 -7.00 12.73; -6.78 -7.05 12.77; -9.46 -7.05 12.77; -4.06 -4.57 15.03; -6.81 -0.15 14.96; -1.31 -0.15 14.96; -8.12 -2.35 6.13; -2.74 -2.35 6.00; -5.38 -2.35 6.00; -4.06 -2.35 8.28; -6.79 -2.35 8.22; -9.45 -2.35 8.22; -8.12 -2.35 10.48; -2.72 -2.35 10.47; -5.40 -2.35 10.47; -4.06 -2.35 12.68; -6.78 -2.35 12.68; -9.46 -2.35 12.68; -8.12 -7.18 15.02; -2.70 -2.34 14.88; -5.42 -2.34 14.88; -4.06 -4.71 6.13; -6.80 -4.71 6.00; -9.44 -4.71 6.00; -8.12 -4.71 8.28; -2.73 -4.71 8.22; -5.39 -4.71 8.22; -4.06 -4.71 10.48; -6.78 -4.71 10.49; -9.46 -4.71 10.49; -8.12 -4.76 12.73; -2.72 -4.71 12.76; -5.40 -4.71 12.76; -8.12 -2.35 14.77; -6.81 -4.55 14.97; -9.43 -4.55 14.97"}, "run_times": ["structure search with the learned potential PET-MAD and D3 (129 atoms): 306 s on 16 vCPUs (AMD EPYC).", "r²SCAN+rVV10 relaxation of the stack in our DFT code (129 atoms): 391 s on 16 vCPUs (AMD EPYC).", "r²SCAN+rVV10 gating of the stack with frozen ions in our DFT code (129 atoms): 659 s on 16 vCPUs (AMD EPYC).", "r²SCAN+rVV10 gating of the stack with relaxed ions in our DFT code (129 atoms): 2,020 s on 32 vCPUs (AMD EPYC).", "r²SCAN+rVV10 dielectric response of the bulk crystal in our DFT code (6 atoms): 29 s on 16 vCPUs (AMD EPYC)."]}